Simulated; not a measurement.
{"formula": "MgMoF5", "space_group": "P2_1/c", "property": "magnetic ordering temperature, exchange couplings and magnons", "method": {"name": "r²SCAN+U (U = 2.7 eV on Mo) fit to collinear orders' energies, with a classical Monte Carlo", "program": "The DFT code and UppASD 6.0.2", "known_error": "On oxides and fluorides with a U it was mostly too low, and came within a quarter of the measured ordering temperature for 7 of 9 in our first test but only 1 of 11 in a second, where it gave 0.1 to 2 times the measured one, and it was far too high for a ferromagnetic iodide."}, "notes": ["These values belong to the calculated collinear order, which may well not be the real one, and another order would have others.", "The couplings are from the energies of collinear orders, with the relaxed crystal held. 14 runs were made, in cells of up to 56 atoms. The k-meshes have 20 to 36 points.", "The Curie–Weiss temperature is much rougher than an ordering temperature, and can have the wrong sign where couplings compete.", "A coupling's neighbours are the number of such pairs that an atom of its first site has, on average.", "With the same couplings, quantum spins S would have mean-field and Curie–Weiss temperatures (S + 1)/S times as large as these classical ones.", "With a U the couplings and magnons may still be too strong. Classical spins order too low, which can hide that in the temperature.", "The remaining notes are on the crystal's structure and ground state.", "The gap in r²SCAN+U may be too narrow, but a U on Mo or W can also open a gap in a crystal that is really a metal.", "r²SCAN+U can choose the wrong magnetic order, or give one to a crystal that really has none."], "caution": "The crystal's structure or ground state is in some doubt; see the notes after the results.", "structure": {"cell": {"a": 5.073, "b": 10.119, "c": 7.653, "beta": 108.72}, "sites": [["Mg", "4e", -0.0239, -0.0078, 0.2845], ["Mo", "4e", 0.3959, 0.2407, 0.1319], ["F", "4e", 0.073, 0.1139, 0.1179], ["F", "4e", 0.1438, 0.1019, 0.5101], ["F", "4e", 0.2623, 0.6394, 0.8284], ["F", "4e", 0.3662, 0.586, 0.2499], ["F", "4e", 0.3492, 0.166, 0.8672]], "relaxed_in": "r²SCAN+U (U = 2.7 eV on Mo)", "starting_structure": "a calculated one from the Alexandria database"}, "values": {"curie_temperature_K": 2.9, "mean_field_temperature_K": 8.6, "curie_weiss_temperature_K": 8.6, "model_keeps_the_order": true, "magnon_bandwidth_meV": 3.0, "spin_wave_stiffness_meV_Å2": 1.5, "exchange_stiffness_pJ_per_m": 0.02, "mean_spins_with_what_they_induce_μB": {"Mo": 3.0}, "chief_couplings": [{"pair": "Mo–Mo", "distance_Å": 3.83, "neighbours": 2, "J_meV": 1.04}, {"pair": "Mo–Mo", "distance_Å": 5.29, "neighbours": 2, "J_meV": 0.02}, {"pair": "Mo–Mo", "distance_Å": 5.36, "neighbours": 2, "J_meV": 0.06}, {"pair": "Mo–Mo", "distance_Å": 5.84, "neighbours": 1, "J_meV": -0.03}, {"pair": "Mo–Mo", "distance_Å": 6.22, "neighbours": 1, "J_meV": 0.02}]}, "ground_state": {"method": "r²SCAN+U", "program": "dft", "energy_above_hull_meV_per_atom": 75, "magnetic_order": "ferromagnetic", "kind_of_order_is_decided_in_this_method": false}, "notes_on_the_results": {"notes": ["They are fitted to E = −Σ J e·e over pairs of unit vectors, so a positive J favours parallel spins. There are 7 couplings, out to 6.2 Å, which take in those of longer bonds. Of the couplings, 2 are too small to tell from none, and taken as none. The fit misses the energies by 0.01 meV per spin, where those energies span 2.2 meV per spin.", "All of one atom's couplings add up to: Mo +2.22 meV.", "In the model this order is stable against every small turn, so no spiral, canting or other order lies lower.", "The magnons are from linear spin-wave theory without anisotropy. Their stiffness is the geometric mean of three principal values that run from 0.39 to 10 meV Å².", "The remaining notes are on the crystal's structure and ground state.", "Another structure of this formula, one from the Materials Project in space group C2/c, lies 5 meV per atom below the crystal.", "The magnetic order is undecided, since the lowest states are too close to rank with confidence.", "The gap depends on the order: in r²SCAN+U and on the same k-points, another state, with opposed spins and no net moment, has a gap that is 0.08 eV wider."]}, "run_times": {"this_property": ["r²SCAN+U single point, 14 runs (spin-polarised): from 11 s (28 atoms, 36 k-points) to 27 s (56 atoms, 20 k-points) on 16 vCPUs, summing to 4.6 min.", "UppASD, classical Heisenberg Monte Carlo temperature scan with the model's ground state and spin waves (4 spins and 16 couplings per cell, supercells of some thousands of spins): 26 s on 16 vCPUs (AMD EPYC).", "Together these used 80 vCPU-minutes."]}}